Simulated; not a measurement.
{"formula": "Lu2Cu2O5", "space_group": "Pna2_1", "property": "pair of antisites", "of": {"defect": "Cu and Lu on each other's sites", "charge": 0}, "method": {"name": "r²SCAN supercell, relaxed in a fixed cell", "program": "dft", "known_error": "It wasn't checked against measurement; in our tests larger cells changed it by up to 0.52 eV, and may change it by more where the two atoms aren't neighbours or leave their sites."}, "notes": ["Two nearby atoms of unlike elements, from among Cu and Lu, were exchanged in an antiferromagnetic supercell of 108 atoms that repeats every 10.2 Å, and all atoms were relaxed in the fixed cell.", "Only the neutral defect was calculated, though in a crystal with a gap a charged one may cost less.", "An element's sites are numbered in the order in which the structure lists them.", "The remaining notes are on the crystal's structure and ground state.", "r²SCAN can choose the wrong magnetic order, or give one to a crystal that really has none."], "caution": "The crystal's structure or ground state is in some doubt; see the notes after the results.", "structure": {"cell": {"a": 10.689, "b": 3.404, "c": 12.34}, "sites": [["Lu", "4a", 0.0423, 0.2174, 0], ["Lu", "4a", 0.208, 0.2168, 0.3288], ["Cu", "4a", 0.0112, 0.3436, 0.7173], ["Cu", "4a", 0.2382, 0.1516, 0.612], ["O", "4a", 0.0712, 0.2806, 0.5665], ["O", "4a", 0.076, 0.724, 0.3572], ["O", "4a", 0.1248, 0.3255, 0.1645], ["O", "4a", 0.1782, 0.2139, 0.7633], ["O", "4a", 0.1743, 0.7193, 0.9723]], "relaxed_in": "r²SCAN", "starting_structure": "a measured one from the Crystallography Open Database"}, "values": {"energy_to_exchange_two_nearby_atoms_eV": 1.81}, "ground_state": {"method": "r²SCAN", "program": "dft", "energy_above_hull_meV_per_atom": 33, "magnetic_order": "antiferromagnetic"}, "notes_on_the_results": {"notes": ["The cheapest pair is Cu1–Lu2 (3.32 Å), whose exchange takes 1.81 eV.", "The mean distance to the atoms that were nearest to each site goes from 1.96 to 2.14 Å with Lu on Cu1's site (4 O) and from 2.23 to 2.23 Å with Cu on Lu2's site (6 O, which end at 1.96 to 2.52 Å). Those atoms are each site's nearest before the swap, and needn't be so afterwards. The distances that shorten by 0.4 Å or more, to under 3.6 Å, are 1 Lu–O from 2.78 to 2.14 Å and 1 O–O from 3.46 to 3.03 Å.", "The exchanged atoms' moments: Cu +0.6 μB, against +0.6 on its own site. Each is counted in a sphere whose size follows the atom's shortest bond, so part of a change can come from that. The crystal's gap in r²SCAN is 1.47 eV, and the swap leaves 1.0 empty states in it, about 1.1 eV above the valence band.", "A learned potential (PET-OMat) gave DFT its first guesses. It also pushed the atoms around this pair to look for other minima, and the lowest that it reached in that way led DFT to the same energy as another starting structure. Also relaxed: Cu2–Lu2 (3.34 Å), 0.07 eV higher; Cu2–Lu1 (3.34 Å), 0.09 eV higher; Cu1–Lu1 (3.34 Å), 0.10 eV higher; Cu1–Lu1 (3.12 Å), 0.31 eV higher; Cu1–Lu2 (3.10 Å), 0.32 eV higher; Cu2–Lu2 (3.11 Å), 0.36 eV higher; Cu2–Lu2 (3.52 Å), 0.42 eV higher; Cu1–Lu1 (3.53 Å), 0.45 eV higher; Cu2–Lu1 (3.10 Å), 0.47 eV higher; Cu1–Lu2 (3.54 Å), 0.56 eV higher; Cu2–Lu1 (3.53 Å), 0.57 eV higher.", "The remaining notes are on the crystal's structure and ground state.", "Without a U, the gap in r²SCAN of a compound with moments on an open d shell can be several times too narrow."]}, "run_times": {"this_property": ["The learned potential PET-OMat, relaxations of a supercell with an antisite pair (108 atoms, 12 defect positions): 1.7 min on 16 vCPUs (Intel Xeon).", "r²SCAN relaxation in a fixed cell, 17 runs (108 atoms, 4 k-points, spin-polarised): from 63 s (5 steps) to 5.1 min (9 steps) on 16 vCPUs, summing to 52 min.", "r²SCAN single point, 19 runs (spin-polarised): from 34 s (108 atoms, 4 k-points) to 4.0 min (108 atoms, 3×3×3 k-mesh) on 16 vCPUs, summing to 34 min.", "r²SCAN single point (36 atoms, 12 k-points, spin-polarised): 70 s on 4 vCPUs (Intel Xeon).", "Together these used 23 vCPU-hours.", "Its runs, timed or not, include those on the perfect crystal."]}}